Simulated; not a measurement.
{"formula": "Na3Tm2InSe6", "space_group": "C2/m", "property": "self-trapping of a carrier as a small polaron", "of": {"carrier": "electron"}, "method": {"name": "r²SCAN+rVV10 supercell at one k-point, searched from several distortions in PBEsol, with the carrier's self-interaction avoided by taking its energy from an orbital of the distorted, neutral cell and its forces from a run with a twentieth of it", "program": "VASP 6.6.1, with our DFT code for the permittivities", "known_error": "In 34 cases in oxides and halides, of which only three were free holes, it agreed with measurement on whether a carrier traps itself."}, "notes": ["A starting distortion around a single atom was calculated for In and Tm, and for no other element. The 4f shell of Tm is frozen, so the electron can't go into it here. If it does in the real crystal, it is trapped more deeply.", "Only a few of the crystal's bonds and sites were distorted, so a trap elsewhere isn't ruled out.", "The remaining notes are on the crystal's structure and ground state.", "Tm is calculated as trivalent, with its 4f electrons held in the core, so their moment and levels are left out. Its PAW file is pslibrary's, regenerated with an added f projector that was set by agreement with VASP.", "Tm's empty 4f level may really lie below the conduction band, and narrow the gap.", "The gap in r²SCAN+rVV10 is typically 20 to 30% too narrow, by our tests."], "structure": {"cell": {"a": 6.973, "b": 12.076, "c": 7.272, "beta": 108.61}, "sites": [["Na", "2a", 0, 0, 0], ["Na", "4g", 0, 0.3342, 0], ["Tm", "4h", 0, 0.1667, 0.5], ["In", "2d", 0, 0.5, 0.5], ["Se", "4i", 0.247, 0, 0.7281], ["Se", "8j", 0.2409, 0.3353, 0.7289]], "relaxed_in": "r²SCAN+rVV10", "starting_structure": "a calculated one from the Alexandria database"}, "values": {"trapping_energy_eV": 0.0}, "ground_state": {"method": "r²SCAN+rVV10", "program": "our DFT code", "energy_above_hull_meV_per_atom": 19, "magnetic_order_without_4f_moments": "none"}, "notes_on_the_results": {"notes": ["The supercell has 48 atoms, and its images lie 10.8 Å apart. In that cell, at one mean-value k-point, away from Γ, VASP relaxed two starting distortions with PBEsol, in which none bound the electron, and then the likeliest of them with r²SCAN+rVV10. In r²SCAN+rVV10, at that k-point, the undistorted cell's lowest empty orbital is 37% on In, 35% on Tm and 26% on Se, counting only what lies within spheres about the atoms, which would miss much of it if it is s-like.", "No self-trapped electron was found. From the likeliest starting structure it spread too far to count as localised in both functionals, even when the forces that it exerts on the atoms were artificially increased. So the trapping energy is given as 0. A large polaron, wider than the cell, isn't ruled out."]}, "run_times": {"this_property": ["Our DFT code, r²SCAN single point, 2 runs (12 atoms): 21 s (32 k-points) and 47 s (135 k-points) on 4 vCPUs (Intel Xeon).", "Our DFT code, r²SCAN single point with band energies (12 atoms, 32 k-points, bands at 84 k-points): 12 s on 16 vCPUs (AMD EPYC).", "Our DFT code, r²SCAN single point with band energies, 2 runs (12 atoms, 32 k-points): 13 s (bands at 11 k-points) and 19 s (bands at 30 k-points) on 4 vCPUs (Intel Xeon).", "Our DFT code, r²SCAN DFPT Γ-point phonons, permittivity and Born charges with their ground state (12 atoms, 60 k-points, 320-point k-mesh for the field's response in a reduced basis): 15 min on 16 vCPUs (Intel Xeon).", "pydefect, finite-size charge corrections: 2 s on 4 vCPUs (AMD EPYC)."]}}